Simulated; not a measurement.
{"formula": "Zr", "space_group": "P6/mmm", "property": "Bader charges", "method": {"name": "r²SCAN, with Bader's analysis of the density", "program": "our DFT code", "known_error": "In our tests on over 100 crystals, our DFT code's and VASP's mean charges of an element differed by 0.01 e in the median, and by about 0.3 e at most, in perchlorates, where our DFT code's match a calculation with all the electrons."}, "notes": ["Sites are numbered by element in the order of the structure's list, and are given only where an element's atoms differ by 0.05 e or more.", "A Bader charge is not an oxidation state: in a salt it's usually smaller, and in an alloy it also counts how the atoms share the space.", "Our own script averages the atoms' charges, and gives any maximum of the density on a bond between two like atoms of a non-metal or metalloid to those atoms.", "Electrons between the atoms, as in an electride, count as an atom's unless the density has a maximum there."], "values": {"mean_charges_e": {"Zr": 0.0}, "charges_of_unlike_sites_e": {"Zr1": 0.72, "Zr2": -0.36}, "mean_basin_volumes_Å3": {"Zr": 23.1}}, "structure": {"cell": {"a": 5.039, "c": 3.157}, "sites": [["Zr", "1a", 0, 0, 0], ["Zr", "2d", "1/3", "2/3", 0.5]], "relaxed_in": "r²SCAN", "starting_structure": "a calculated one from the Materials Cloud three-dimensional crystals database, as copied in the data set Massive Atomic Diversity"}, "ground_state": {"method": "r²SCAN", "program": "our DFT code", "energy_above_hull_meV_per_atom": 0, "magnetic_order": "none"}, "run_times": {"this_property": ["Our DFT code, r²SCAN single point with Bader charges (3 atoms, 3,549 k-points): 5 s on 4 vCPUs (AMD EPYC)."]}}